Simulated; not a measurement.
{"material": "A free film of α (corundum, R-3c) Al2O3 with (11-20) faces, 5 layers of cations thick, at its crystal's own lattice, bare", "series": ["A free film of α (corundum, R-3c) Al2O3 with (11-20) faces, at its crystal's own lattice, bare. What changes is the thickness.", "A free film of a compound in the phase α (corundum, R-3c) with (11-20) faces, 5 layers of cations thick, at its crystal's own lattice, bare. What changes is the compound."], "method": "Plane-wave PAW DFT in VASP 6.6.1, with static nuclei and a 600 eV cutoff, on a neutral periodic film of Al20O30 with 14 Å of vacuum and a dipole correction. It was cut from the crystal's r²SCAN+rVV10 structure (indexed on a cell of 4.750, 4.750 and 12.963 Å at 90.0°, 90.0° and 120.0°), with a face of 5.118 × 6.982 Å at 84.2°. Energies are on a 2×2 k-mesh that is shifted off Γ. Levels are on a 4×2 one with Γ, which can miss a band's edge, and so are HSE06's energies, as differences from r²SCAN+rVV10's. One-shot HSE06 is HSE06's energy and levels on r²SCAN+rVV10's orbitals, without self-consistency. There is no vibrational energy, substrate or electrode. The learned potential PET-MAD, with an electrostatic term of ours, relaxed 231 arrangements of a face on 1 cut between the layers of cations, with the inside held, and then 34 whole films. It also relaxed 6 starts made from the forms that like films take at another thickness or strain, in a smaller cell or in a like compound. With steps from PET-MAD, r²SCAN+rVV10 relaxed 3 structures, and this is the lowest that keeps the phase. The others ended +0.07 and +0.14 eV from it. No larger cell was searched, and no other phase unless this film or a like one fell into it. Every atom was free, with no symmetry. The other functionals' values are single points on that structure and on its crystal's. By our own marks, a film keeps its phase if at most a twentieth of its middle layers' bonds break, as few are new, and as vectors they lie within 0.35 Å of the crystal's on average. A bond that moves by over 1.2 Å counts as broken.", "known_errors": ["r²SCAN+rVV10's bare surface energies, as means over Wulff shapes, against 17 measured on oxides, nearly all by calorimetry on powders: 28% off on average (our mark is 25%), and 7 are too large in size; the changes between them are 79% off (mark 50%), and 37 of 49 go the right way. This missed our marks. The measurements disagree too: monoclinic ZrO2 has 3.45 J/m² by its heat of solution (Radha et al., 2009), and 1.93 by that of adsorbing water (Drazin and Castro, 2015).", "r²SCAN+rVV10's shifts of the outer atoms, against 18 from diffraction on TiO2, Al2O3, MgO and ZnO: 64% off on average (our mark is 40%), and 12 are too large in size; 16 of 18 have the right sign. This missed our marks.", "The crystals' ionisation energies in HSE06, one-shot or self-consistent, against 9 from photoemission on oxides and GaN: 7% off on average (our mark is 10%), and 3 are too large in size; the changes between them are 71% off (mark 50%), and 24 of 27 go the right way. This missed our marks.", "A search with twice the effort, from another seed, found a lower form, by over 0.02 J/m², in 0 of 40 bare films that keep their phase. The largest gain was 0.00 J/m², or 0% of their mean surface energy.", "The records give the forms so found, but a film with no such start may have missed as much.", "In PBEsol, Quantum ESPRESSO's energies for each area differ from VASP's by 1.1% on average, in 82 of our bare films.", "On average over the 27 of our bare Al2O3 films that had both, one-shot HSE06 differs from self-consistent HSE06 by 0.2% in the energy for each area, +0.06 eV (+0.8%) in the ionisation energy and -0.01 eV (-0.2%) in the gap."], "thickness_at_the_crystal's_density_nm": 1.19, "r²SCAN+rVV10_phase": "Of the 48 bonds that its middle has as cut, it has broken 0, and it has made 0 new. As vectors they lie 0.03 Å from the crystal's. The coordination there is 5.8. So it keeps its phase.", "energies": {"about": "The film's energy over that of its crystal, for the area of its two faces, so it's their mean.", "surface_energy_J_per_m2": {"r²SCAN+rVV10": 2.532, "r²SCAN": 2.29, "PBEsol": 2.155, "LDA": 2.404, "one-shot HSE06": 2.126, "spread_as_percent_of_the_main_value": 16}, "the_compound's_usual_phase": "α (corundum, R-3c)", "the_film's_energy_over_that_phase's_crystal_meV_per_cation": {"r²SCAN+rVV10": 561.8, "r²SCAN": 508.1, "PBEsol": 478.2, "LDA": 533.4, "one-shot HSE06": 471.7}}, "r²SCAN+rVV10_stress": {"about": "The film's stress beyond its crystal's, as the mean of its two faces. It's positive where a face would shrink, and x is along the cell's first axis.", "surface_stress_N_per_m": {"xx": 0.5, "yy": 3.39, "xy": -1.28}}, "levels_eV": {"the_top's_vacuum_over_the_bottom's": {"r²SCAN+rVV10": 0.0, "r²SCAN": 0.0, "PBEsol": 0.0, "LDA": 0.0}, "about_the_edges": "Against the vacuum beside each face. The film's own edges are its last filled and first empty levels, wherever in the film they lie. The crystal's edges are those of the bulk, placed by the mean potential at the middle layers' cations, so they leave out surface states and confinement.", "the_film's_own_edges": {"r²SCAN+rVV10": {"top": {"ionisation_energy": 7.27, "electron_affinity": 3.26}, "bottom": {"ionisation_energy": 7.27, "electron_affinity": 3.26}, "gap": 4.01}, "one-shot HSE06": {"top": {"ionisation_energy": 8.11, "electron_affinity": 3.07}, "bottom": {"ionisation_energy": 8.11, "electron_affinity": 3.07}, "gap": 5.04}}, "the_crystal's_edges": {"r²SCAN+rVV10": {"top": {"ionisation_energy": 8.84, "electron_affinity": 1.65}, "bottom": {"ionisation_energy": 8.84, "electron_affinity": 1.65}, "gap": 7.19}, "one-shot HSE06": {"top": {"ionisation_energy": 9.65, "electron_affinity": 1.52}, "bottom": {"ionisation_energy": 9.65, "electron_affinity": 1.52}, "gap": 8.14}}}, "r²SCAN+rVV10_structure": {"about": "Coordinations are Hoppe's effective ones, with their weighted bond lengths. An anion's charge is Bader's, with its hydrogens'. A face's anions are those down to 1.2 Å under its outer layer of cations.", "space_group_within_0.05_A": "P2/c", "its_cut_leaves_two_like_faces": true, "the_crystal": {"coordination": 5.8, "bond_A": 1.899, "bader_charge_e": 2.52, "anions": ["6 O on 4 cations at 1.91 Å, -1.68 e"]}, "layers_of_cations_from_the_top": {"coordination": [4.5, 5.8, 5.8, 5.8, 4.5], "bond_A": [1.851, 1.9, 1.899, 1.9, 1.851], "bader_charge_e": [2.5, 2.52, 2.52, 2.52, 2.5]}, "spacings_between_them_A": [2.359, 2.382, 2.382, 2.358], "their_changes_from_the_crystal's_percent": [-0.7, 0.3, 0.3, -0.7], "each_face's_anions_and_any_foreign_ones_inside": {"top": ["1 O on 2 cations at 1.72 Å, -1.62 e", "2 O on 3 cations at 1.84 Å, -1.65 e", "3 O on 4 cations at 1.96 Å, -1.68 e"], "bottom": ["1 O on 2 cations at 1.72 Å, -1.62 e", "2 O on 3 cations at 1.84 Å, -1.65 e", "3 O on 4 cations at 1.96 Å, -1.68 e"]}, "cell_A": [[5.118, 0.0, 0.0], [0.71, 6.946, 0.0], [0.0, 0.0, 25.3]], "fractional_positions": {"O": "0.4996 0.2499 0.7242; 0.8554 0.9006 0.7143; 0.1438 0.5992 0.7143; 0.8484 0.3999 0.6632; 0.1508 0.0999 0.6632; 0.4996 0.7499 0.6542; 0.9996 0.7499 0.6265; 0.6495 0.0959 0.6215; 0.3497 0.4039 0.6215; 0.3458 0.9026 0.5658; 0.6534 0.5972 0.5658; 0.9996 0.2499 0.5587; 0.4996 0.2499 0.5362; 0.8461 0.9029 0.5279; 0.1531 0.5969 0.5279; 0.1531 0.0969 0.4721; 0.8461 0.4029 0.4721; 0.4996 0.7499 0.4638; 0.9996 0.7499 0.4413; 0.6534 0.0972 0.4342; 0.3458 0.4025 0.4342; 0.3497 0.9039 0.3785; 0.6495 0.5959 0.3785; 0.9997 0.2499 0.3735; 0.4997 0.2499 0.3458; 0.1509 0.5999 0.3368; 0.8484 0.8999 0.3368; 0.1439 0.0992 0.2857; 0.8554 0.4005 0.2857; 0.4997 0.7499 0.2758", "Al": "0.7611 0.1381 0.6891; 0.2380 0.3618 0.6891; 0.8147 0.6550 0.6856; 0.1845 0.8448 0.6856; 0.7067 0.3511 0.5957; 0.2926 0.1487 0.5957; 0.7012 0.8536 0.5926; 0.2980 0.6461 0.5926; 0.7948 0.1486 0.5003; 0.2045 0.3512 0.5003; 0.2045 0.8512 0.4997; 0.7947 0.6486 0.4997; 0.2981 0.1461 0.4074; 0.7012 0.3536 0.4074; 0.2926 0.6487 0.4043; 0.7067 0.8510 0.4043; 0.1846 0.3448 0.3144; 0.8147 0.1550 0.3144; 0.2381 0.8617 0.3109; 0.7612 0.6380 0.3109"}}, "run_times": ["a crystal's r²SCAN+rVV10 relaxation in VASP, with steps from PET-MAD (10 atoms): 409 s on 8 vCPUs (AMD EPYC).", "a search of the faces with the learned potential PET-MAD, 2 runs (50 atoms): 96 to 285 s each on 16 vCPUs (AMD EPYC, Intel Xeon).", "a film's r²SCAN+rVV10 relaxation in VASP, with steps from PET-MAD, 3 runs (50 atoms): 425 to 580 s each on 16 vCPUs (AMD EPYC, Intel Xeon).", "relaxations with the learned potential PET-MAD (50 atoms): 28 s on 8 vCPUs (Intel Xeon).", "a film's single points in VASP, in r²SCAN+rVV10, r²SCAN, PBEsol and the LDA, with Bader's charges by critic2 (50 atoms): 487 s on 16 vCPUs (AMD EPYC).", "a film's one-shot HSE06 single point in VASP, after one in r²SCAN+rVV10 (50 atoms): 494 s on 16 vCPUs (AMD EPYC).", "a crystal's single points in VASP, in r²SCAN+rVV10, r²SCAN, PBEsol and the LDA, with Bader's charges by critic2, 2 runs (10 atoms): 185 to 260 s each on 8 vCPUs (AMD EPYC).", "a crystal's one-shot HSE06 single point in VASP, after one in r²SCAN+rVV10, 2 runs (10 atoms): 212 to 222 s each on 8 vCPUs (AMD EPYC)."]}